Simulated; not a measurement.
{"formula": "La3CrWO6S3", "space_group": "P6_3/m", "property": "band gap and magnetic moments under pressure", "method": {"name": "r²SCAN, from cells of slightly less and more volume with the shape and atoms relaxed, at 0 K", "program": "dft", "known_error": "In our tests of r²SCAN on nine mostly stiff crystals without moments, the gap's dE/d ln V was on average 1.0 eV from the measured one and its dE/dP 7 meV per GPa, though a soft crystal's error per GPa can be many times that, and those tests say nothing of a magnet's slopes."}, "notes": ["The slopes leave out spin–orbit coupling, which can change them.", "The remaining notes are on the crystal's structure and ground state.", "r²SCAN can choose the wrong magnetic order, or give one to a crystal that really has none."], "caution": "Some of these results are doubtful; see the notes after them.", "values": {"gap_slope_with_pressure_meV_per_GPa": -2.5, "gap_slope_with_log_volume_eV": 0.27, "least_direct_gap_slope_with_log_volume_eV": 0.1, "log_moment_slope_with_log_volume": 0.4, "hydrostatic_bulk_modulus_GPa": 109}, "structure": {"cell": {"a": 9.455, "c": 5.553}, "sites": [["La", "6h", 0.4081, 0.0889, 0.25], ["Cr", "2b", 0, 0, 0], ["W", "2c", "1/3", "2/3", 0.25], ["O", "12i", 0.1631, 0.5284, 0.0265], ["S", "6h", 0.0442, 0.8199, 0.25]], "relaxed_in": "r²SCAN", "starting_structure": "a calculated one from the Materials Project"}, "ground_state": {"method": "r²SCAN", "program": "dft", "energy_above_hull_meV_per_atom": 0, "band_gap_eV": 1.95, "band_gap_with_spin_orbit_eV": 1.92, "magnetic_order": "antiferromagnetic"}, "notes_on_the_results": {"notes": ["With 2% less and more volume (steps of 0.02 in ln V), and the shape and atoms relaxed, in the same magnetic order, the pressure changes by +2.32 and −2.06 GPa, which is a bulk modulus of 109 GPa. Each 1% of volume changes a by 0.33% and c by 0.35%.", "The r²SCAN gap changes by −6 meV when squeezed and by +5 meV when stretched, so dE/d ln V is 0.27 eV and dE/dP is −2.5 meV per GPa.", "The least direct gap changes by −3 meV when squeezed and by +1 meV when stretched, so its dE/d ln V is 0.10 eV and its dE/dP is −0.9 meV per GPa. The two sides differ, so that slope is rough.", "The integral of the spin density's size, which is 0.23 μB per atom, changes by −0.82% when squeezed and by +0.79% when stretched, so d ln m/d ln V is 0.40.", "A slope of under 1 eV in the volume is within the method's error, so even its sign is unsure.", "The remaining notes are on the crystal's structure and ground state.", "Without a U, the gap in r²SCAN of a compound with moments on an open d shell can be several times too narrow."]}, "run_times": {"this_property": ["r²SCAN relaxation in a fixed cell, 5 runs (28 atoms, 112 k-points, spin-polarised): from 20 s (1 step) to 58 s (5 steps) on 16 vCPUs (AMD EPYC), summing to 3.7 min.", "r²SCAN single point with band energies, 3 runs (28 atoms, 112 k-points, bands at 38 k-points, spin-polarised): 32 to 39 s each on 16 vCPUs (AMD EPYC), summing to 1.8 min.", "Together these used 87 vCPU-minutes."]}}